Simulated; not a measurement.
{"formula": "Sc2MnZnC", "space_group": "P4/mmm", "property": "Bader charges", "method": {"name": "r²SCAN, with Bader's analysis of the density", "program": "our DFT code", "known_error": "In our tests on over 100 crystals, our DFT code's and VASP's mean charges of an element differed by 0.01 e in the median, and by about 0.3 e at most, in perchlorates, where our DFT code's match a calculation with all the electrons."}, "notes": ["A Bader charge is not an oxidation state: in a salt it's usually smaller, and in an alloy it also counts how the atoms share the space.", "Our own script averages the atoms' charges, and gives any maximum of the density on a bond between two like atoms of a non-metal or metalloid to those atoms.", "Electrons between the atoms, as in an electride, count as an atom's unless the density has a maximum there.", "The remaining notes are on the crystal's structure and ground state.", "r²SCAN can give a metal moments that are too large, or that the real one lacks, and can choose the wrong order."], "structure": {"cell": {"a": 4.517, "c": 3.896}, "sites": [["Sc", "2e", 0, 0.5, 0.5], ["Mn", "1a", 0, 0, 0], ["Zn", "1c", 0.5, 0.5, 0], ["C", "1b", 0, 0, 0.5]], "relaxed_in": "r²SCAN", "starting_structure": "a calculated one from the Open Quantum Materials Database"}, "values": {"mean_charges_e": {"Sc": 1.58, "Mn": 0.32, "Zn": -1.4, "C": -2.07}, "mean_basin_volumes_Å3": {"Sc": 11.3, "Mn": 16.0, "Zn": 26.5, "C": 14.5}}, "ground_state": {"method": "r²SCAN", "program": "our DFT code", "energy_above_hull_meV_per_atom": 0, "magnetic_order": "antiferromagnetic"}, "run_times": {"this_property": ["Our DFT code, r²SCAN single point with Bader charges (10 atoms, 576 k-points, spin-polarised): 18 s on 16 vCPUs (AMD EPYC)."]}}